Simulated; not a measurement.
{"formula": "Sc3ZrAs4", "space_group": "Cmmm", "property": "orbital make-up of the electronic states", "method": {"name": "r²SCAN, with Löwdin's projections of the states", "program": "our DFT code", "known_error": "In our tests on 61 crystals, our DFT code and VASP agreed within 0.05 eV on a centre and 1 point on a share nine times in ten, but another choice of orbitals often changes a share by 10 to 60% of itself, and typically moves a centre by 0.1 eV, or by 0.3 for an early metal's d and 0.7 for a metal's p."}, "notes": ["Our DFT code projects the states on free atoms' orbitals, made orthogonal by Löwdin's method, and our own script averages over energy, so counts and shares are approximate.", "A shell's centre is the mean energy of the middle 80% of its filled states, over all its element's atoms, and its marks are the means around their 10% and 90% points. Its count includes its share of the bonds, so a formally empty shell has one too.", "Energies are from the Fermi level, and states are counted down to −17 eV. A shell may have gaps between its marks, so its centre is a mean and needn't be a level. Weight in a distant band can pull a mark far out, and the centre too.", "Densities of states are of both spins, and are converged to about 5%, except beside narrow peaks and in dips. Those at the Fermi level are averaged over about 0.1 eV, so beside a steep edge they take in its tail.", "The rest of the states lies in shells that aren't named, such as most elements' outer s, or in no orbital, as between the atoms. Most metals' empty p shells aren't projected on, so their neighbours' counts and shares take in part of that weight.", "The d shell of Sc is wide enough to take in part of the neighbours' states, so its weight in the filled states and at the Fermi level can be too high."], "structure": {"cell": {"a": 7.738, "b": 10.919, "c": 3.862}, "sites": [["Sc", "2a", 0, 0, 0], ["Sc", "4f", 0.25, 0.25, 0.5], ["Zr", "2b", 0.5, 0, 0], ["As", "4h", 0.2492, 0, 0.5], ["As", "4i", 0, 0.2498, 0]], "relaxed_in": "r²SCAN", "starting_structure": "a calculated one from the Alexandria database"}, "values": {"filled_shells": {"Sc 3d": {"electrons_per_atom": 1.8, "centre_eV": -2.98, "lower_mark_eV": null, "upper_mark_eV": -1.1}, "Zr 4d": {"electrons_per_atom": 2.9, "centre_eV": null, "lower_mark_eV": null, "upper_mark_eV": -1.0}, "As 4s": {"electrons_per_atom": 1.6, "centre_eV": -11.35, "lower_mark_eV": -12.0, "upper_mark_eV": -10.3}, "As 4p": {"electrons_per_atom": 4.0, "centre_eV": -3.31, "lower_mark_eV": -4.9, "upper_mark_eV": -1.9}}, "states_at_the_fermi_level_per_eV_per_atom": 0.23, "mean_states_per_eV_per_atom_in_ranges_from_the_fermi_level": {"−1.5 to 0 eV": 0.15, "−0.3 to 0 eV": 0.2, "0 to 0.3 eV": 0.32, "0 to 1.5 eV": 0.57}, "shares_at_the_fermi_level_percent": {"Sc 3d": 47, "Zr 4d": 31, "As 4p": 17, "As 4s": 1, "the rest": 5}, "states_at_the_fermi_level_per_eV_per_atom_of_its_element": {"Sc 3d": 0.29, "Zr 4d": 0.58, "As 4s": 0.003, "As 4p": 0.078}}, "ground_state": {"method": "r²SCAN", "program": "our DFT code", "energy_above_hull_meV_per_atom": 1, "magnetic_order": "none"}, "notes_on_the_results": {"notes": ["Part of Zr 4d lies far down, among the s bands, which pull its lower mark down to −8.2 eV, and can pull its centre too, which comes out at −3.33 eV, so neither is given as a value.", "Part of Sc 3d lies far down, among the s bands, which pull its lower mark down to −7.9 eV, so that isn't given as a value.", "Within 1.5 eV of the Fermi level the density of states, per eV and atom and averaged over about 0.1 eV, is highest (1.14) at the upper end of that range. Within 1.5 eV of the Fermi level it is lowest (0.10) at −0.90 eV."]}, "run_times": {"this_property": ["Our DFT code, r²SCAN single point with density of states (8 atoms, 324 k-points, 2,057-point k-mesh for the density of states): 24 s on 16 vCPUs (AMD EPYC)."]}}